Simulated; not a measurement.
{"formula": "Zn(HSeO3)2·4H2O", "space_group": "C2/c", "property": "spin–orbit splittings at the band edges", "method": {"name": "r²SCAN with spin–orbit coupling", "program": "dft", "known_error": "In our tests on 11 semiconductors with no atom heavier than tellurium, r²SCAN's split-off energies were typically 5% under the measured ones (in Carrier and Wei, arXiv:cond-mat/0403409), while its gaps are usually too narrow, and its spin splittings have had only one test against measurement (Sakano et al., arXiv:1205.3005)."}, "notes": ["The bands, and so the gap, were made self-consistent with spin–orbit coupling, with no atom moved.", "The crystal has an inversion, which with time reversal keeps every level twofold, so no band's spins are split.", "Coordinates of k are in the reciprocal axes of the conventional cell.", "The remaining notes are on the crystal's structure and ground state.", "The gap in r²SCAN+rVV10 is typically 20 to 30% too narrow, by our tests."], "values": {"r²SCAN_gap_without_the_coupling_eV": 5.14, "r²SCAN_gap_with_the_coupling_eV": 5.13, "valence_top_at": "Γ", "conduction_bottom_at": "near k = (0, 0.39, 0)", "valence_spin_splitting_meV": 0, "valence_spin_splitting_coefficient_α_eV_Å": 0, "conduction_spin_splitting_meV": 0, "conduction_spin_splitting_coefficient_α_eV_Å": 0}, "structure": {"cell": {"a": 14.591, "b": 7.402, "c": 10.988, "beta": 127.15}, "sites": [["Zn", "4e", 0, 0.032, 0.25], ["H", "8f", 0.0598, 0.3814, 0.334], ["H", "8f", 0.0621, 0.3179, 0.8328], ["H", "8f", 0.1754, 0.4319, 0.0641], ["H", "8f", 0.1796, 0.2306, 0.2262], ["H", "8f", 0.231, 0.4872, 0.9832], ["Se", "8f", 0.1373, 0.1327, 0.6111], ["O", "4e", 0, 0.3046, 0.25], ["O", "4e", 0, 0.7586, 0.25], ["O", "8f", 0.1118, 0.0414, 0.1852], ["O", "8f", 0.1424, 0.0331, 0.4783], ["O", "8f", 0.1567, 0.4679, 0.9657], ["O", "8f", 0.2116, 0.356, 0.2396]], "relaxed_in": "r²SCAN+rVV10", "starting_structure": "a guess, made by putting other elements into another crystal's structure, and relaxing or resizing it with learned potentials"}, "ground_state": {"method": "r²SCAN+rVV10", "program": "dft", "energy_above_hull_meV_per_atom": 2, "magnetic_order": "none"}, "notes_on_the_results": {"notes": ["Without the coupling, neither edge is a threefold level that lies clear of the other bands, so no split-off energy is given."]}, "run_times": {"this_property": ["r²SCAN single point, 2 runs (46 atoms): 10 s (24 k-points) and 26 s (96 k-points) on 16 vCPUs (Intel Xeon).", "r²SCAN single point with band energies, 2 runs (46 atoms, 24 k-points): 11 s (bands at 24 k-points) and 29 s (bands at 66 k-points) on 16 vCPUs (Intel Xeon).", "r²SCAN+SOC single point with band energies (46 atoms, 24 k-points, with a search for the band edges over many further k-points): 25 s on 16 vCPUs (Intel Xeon).", "Together these used 27 vCPU-minutes."]}}